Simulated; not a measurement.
{"formula": "Sr3NbN3", "space_group": "P6_3/m", "property": "band gap", "method": {"name": "HSE06, without phonons or spin–orbit coupling, but for the values that name the coupling", "program": "dft", "known_error": "In our tests on 150 semiconductors to which it gave 1 to 4 eV, HSE06 missed the measured gap by 0.3 eV on average, and was up to about 1 eV too narrow in ionic ones."}, "notes": ["HSE06's band edges were sought on its k-mesh, at points where the ground state's bands lie at or near their edges, and where its own levels pointed to a narrower gap. So a place that symmetry doesn't fix is usually taken from those bands, and is only rough.", "Coordinates of k are in the reciprocal axes of the conventional cell."], "values": {"band_gap_eV": 1.43, "gap_type": "indirect", "valence_top_at": "H", "conduction_bottom_at": "near k = (0, 0, 0.46)", "least_direct_gap_eV": 1.5, "least_direct_gap_at": "near k = (0, 0, 0.46)", "band_gap_with_spin_orbit_eV": 1.42}, "structure": {"cell": {"a": 7.908, "c": 5.47}, "sites": [["Sr", "6h", 0.3568, 0.1133, 0.25], ["Nb", "2c", "1/3", "2/3", 0.25], ["N", "6h", 0.1317, 0.7386, 0.25]], "relaxed_in": "r²SCAN", "starting_structure": "a calculated one from the Alexandria database"}, "ground_state": {"method": "r²SCAN", "program": "dft", "energy_above_hull_meV_per_atom": 80, "band_gap_eV": 1.09, "magnetic_order": "none"}, "notes_on_the_results": {"notes": ["The gap with spin–orbit coupling is HSE06's, less the 0.01 eV that the coupling takes from the gap in r²SCAN on this structure."]}, "run_times": {"this_property": ["HSE06 single point with band energies (14 atoms, 80 k-points, bands at 5 k-points): 30 s on 16 vCPUs (AMD EPYC).", "r²SCAN+SOC single point with band energies (14 atoms, 45 k-points, with a search for the band edges over many further k-points): 11 s on 16 vCPUs (AMD EPYC).", "Together these used 11 vCPU-minutes.", "Of these, the runs added for a study of the band edges with spin–orbit coupling (methods run: r²SCAN+SOC) used 2.9 vCPU-minutes.", "A calculation may also rest on runs that weren't added for it."]}}